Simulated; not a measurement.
{"formula": "Ba3Sr4Ag", "space_group": "P4/mmm", "property": "relaxed structure and formation energy", "method": {"name": "r²SCAN", "program": "dft", "known_error": "On alloys and other crystals with few anions or none in our tests, it missed measured formation enthalpies by 0.05 eV per atom and volumes by 1.5% on average. Its competing phases and elements may have used any of our builds. Put on one zero, their energies agreed within 0.13 meV per atom in nine of ten, but about one magnetic run in fifty ended in another state."}, "notes": ["A learned potential took the relaxation's first steps, and DFT finished it. No distortion of lower symmetry was looked for, except any that an order of spins or orbitals brings, so the crystal may be unstable against one.", "The hull is built from a list of measured and predicted phases of these elements, in the same method. Most of those were relaxed by a learned potential and then loosely by DFT, which in a few left the potential's cell as it was.", "In our tests the cohesive energies of 22 transition metals missed by 0.4 eV per atom on average, and a compound carries its elements' errors in proportion.", "The states at the Fermi level are averaged over about 0.1 eV.", "A label such as Ba1 counts that element's sites, in the structure's order.", "The formation energy is relative to bcc Ba, fcc Sr (ferromagnetic in r²SCAN, unlike the real metal; the moments lower that metal by about 8 meV per Sr atom) and fcc Ag.", "Our list of phases has no other structure of this formula, so none was compared."], "caution": "Some of these results are doubtful; see the notes after them.", "structure": {"cell": {"a": 4.082, "c": 25.141}, "sites": [["Ba", "1a", 0, 0, 0], ["Ba", "2g", 0, 0, 0.2815], ["Sr", "2h", 0.5, 0.5, 0.1411], ["Sr", "2h", 0.5, 0.5, 0.4252], ["Ag", "1b", 0, 0, 0.5]], "relaxed_in": "r²SCAN", "before_relaxation": {"source": "a calculated one from the Alexandria database", "space_group": "P4/mmm", "cell": {"a": 4.186, "c": 23.45}, "sites": [["Ba", "1a", 0, 0, 0], ["Ba", "2g", 0, 0, 0.2814], ["Sr", "2h", 0.5, 0.5, 0.1405], ["Sr", "2h", 0.5, 0.5, 0.421], ["Ag", "1b", 0, 0, 0.5]]}}, "values": {"formation_energy_eV_per_atom": -0.059, "energy_above_hull_meV_per_atom": 25, "cohesive_energy_eV_per_atom": 2.08, "band_gap_eV": 0.0, "states_at_fermi_level_per_eV_per_atom": 0.53, "unenhanced_sommerfeld_coefficient_mJ_per_K2_per_mol_of_atoms": 1.24, "density_g_per_cm3": 3.45, "volume_Å3_per_atom": 52.36, "magnetic_order": "antiferromagnetic", "kind_of_order_is_decided_in_this_method": true, "net_moment_μB_per_formula_unit": 0.0, "dimensions_of_bonding": 3, "is_polar": false, "nearest_neighbours_Å": {"Sr–Ag": 3.45, "Sr–Sr": 3.76, "Ba–Ba": 4.08}, "neighbours": {"Ba1": "4 Ba at 4.08 Å and 8 Sr at 4.57 Å [cuboctahedron]", "Ba2": "4 Ba at 4.08 Å and 8 Sr (4 at 4.56 and 4 at 4.62 Å) [distorted cuboctahedron]", "Sr1": "4 Sr at 4.08 Å and 8 Ba (4 at 4.56 and 4 at 4.57 Å) [cuboctahedron]", "Sr2": "4 Ag at 3.45 Å, 5 Sr (1 at 3.76 and 4 at 4.08 Å) and 4 Ba at 4.62 Å", "Ag": "8 Sr at 3.45 Å [cube]"}, "lowest_mixture_of_other_formulas": [{"formula": "Ba13Sr2", "space_group": "P-1", "share_of_atoms": 0.415, "formation_energy_eV_per_atom": -0.022, "structure_is_from": "Alexandria"}, {"formula": "Sr3Ag2", "space_group": "R-3", "share_of_atoms": 0.312, "formation_energy_eV_per_atom": -0.236, "structure_is_from": "the Materials Project"}, {"formula": "BaSr17", "space_group": "C2/m", "share_of_atoms": 0.272, "formation_energy_eV_per_atom": -0.006, "structure_is_by_analogy": true}], "energy_above_that_mixture_meV_per_atom": 25}, "notes_on_the_results": {"notes": ["Only some starts reach its moments, and DFT often gives such a metal moments that the real one lacks, so this one's may not be real."]}, "run_times": {"relaxation_and_ground_state": ["The learned potential PET-MAD, first guess at the structure, which DFT may not use (8 atoms): 9 s on 4 vCPUs (Intel Xeon).", "r²SCAN single point, 9 runs (8 atoms): from 7 s (72 k-points, light settings) to 69 s (200 k-points, spin-polarised, light settings) on 4 vCPUs (AMD EPYC), summing to 5.5 min.", "r²SCAN single point, 7 runs (spin-polarised): from 34 s (16 atoms, 72 k-points, light settings) to 3.8 min (32 atoms, 50 k-points, light settings) on 16 vCPUs (AMD EPYC), summing to 9.5 min.", "r²SCAN relaxation, 5 runs: from 15 s (8 atoms, 200 k-points, 4 steps) to 5.5 min (32 atoms, 84 k-points, spin-polarised, 3 steps) on 16 vCPUs (AMD EPYC), summing to 13 min.", "r²SCAN relaxation (8 atoms, 98 k-points, 5 steps): 30 s on 4 vCPUs (AMD EPYC).", "r²SCAN single point with band energies (16 atoms, 140 k-points, bands at 101 k-points, spin-polarised): 2.1 min on 16 vCPUs (AMD EPYC).", "Together these used 6.9 vCPU-hours."]}}